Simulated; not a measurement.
{"series": "A radical breaks one of a surface atom's bonds (the etchant: H; the surface: Si₀.₅Ge₀.₅(100)-(2×1), with one X on each dimer atom; the site: atom 54, (*Ge)(*Si)(*SiX)GeX; the bond: to *SiX (a dimer bond); the atom's end groups: X; the atom's bonds to the solid: 3; the atom that the radical attacks: the reacting one)", "what_changes": "the halogen X", "about": "These values are gathered from the members' own records, and the series may have further members that aren't given here. A pair of members is compared in the methods that have both. The methods disagree on it if two put it in opposite orders, each by more than any stated margin, and it's otherwise too close to tell if one is within that margin. Signs are counted likewise. A percentage is null where the mean size is within the margin. Agreement between methods doesn't show that they're right.", "quantities": [{"quantity": "the reaction energy, in eV", "methods_and_checks": [{"for": ["F"], "about": "Plane-wave PAW DFT on slabs in VASP 6.6.1, with no zero-point terms. A learned potential proposed the structures, r²SCAN+rVV10 converged them, and any other method is a single point on those. For five abstractions of H from silanes and germane by H or Br atoms in the gas, whose measured activation energies are 0.03 to 0.22 eV, r²SCAN+rVV10 and HSE06-D3(BJ) gave no barrier, and CCSD(T) on r²SCAN+rVV10's paths was 67% too low, so all missed our mark. The highest step of one atom's removal didn't predict the measured activation energies of eight whole etches of Si and SiO₂, and missed our mark. Three of those, all by halogens or their atoms, had a stage for which no path to a stable product was found, and the other five were off by 0.8 eV on average (about 80%). These checks, and any counts of repeated searches, are from calculations in our DFT code, another code. The quickest 26 of 28 steps that were searched afresh in both codes had the same sort of outcome, though in one a search found only a part of the path. Their r²SCAN+rVV10 barriers and other energies differed by a mean 0.018 eV (under 2%), and by at most 0.05 eV but for two reaction energies (0.13 and 0.28 eV), whose searches probably found different products. The other 2 weren't compared. RPBE has no dispersion term, so can put a state that dispersion binds, as it does a large adsorbed molecule, far too high. The methods' agreement is therefore also counted without it."}, {"for": ["Cl"], "about": "Plane-wave PAW DFT on slabs in VASP 6.6.1, with no zero-point terms. A learned potential proposed the structures, r²SCAN+rVV10 converged them, and any other method is a single point on those. For five abstractions of H from silanes and germane by H or Br atoms in the gas, whose measured activation energies are 0.03 to 0.22 eV, r²SCAN+rVV10 and HSE06-D3(BJ) gave no barrier, and CCSD(T) on r²SCAN+rVV10's paths was 67% too low, so all missed our mark. The highest step of one atom's removal didn't predict the measured activation energies of eight whole etches of Si and SiO₂, and missed our mark. Three of those, all by halogens or their atoms, had a stage for which no path to a stable product was found, and the other five were off by 0.8 eV on average (about 80%). These checks, and any counts of repeated searches, are from calculations in our DFT code, another code. The quickest 26 of 28 steps that were searched afresh in both codes had the same sort of outcome, though in one a search found only a part of the path. Their r²SCAN+rVV10 barriers and other energies differed by a mean 0.018 eV (under 2%), and by at most 0.05 eV but for two reaction energies (0.13 and 0.28 eV), whose searches probably found different products. The other 2 weren't compared. RPBE has no dispersion term, so can put a state that dispersion binds, as it does a large adsorbed molecule, far too high. The methods' agreement is therefore also counted without it. A value “on a cluster” is a hybrid's on the slab, corrected to the named method on a cluster that is cut from it, and so isn't independent of that hybrid's."}], "members": [{"member": "F", "note": "Its own record lists a doubt. It's to the lowest product found.", "r²SCAN+rVV10": -1.48, "HSE06-D3(BJ)": -1.37, "rev-vdW-DF2": -1.5, "RPBE": -1.11}, {"member": "Cl", "note": "Its own record lists a doubt.", "r²SCAN+rVV10": -1.24, "HSE06-D3(BJ)": -1.18, "rev-vdW-DF2": -1.31, "RPBE": -0.92, "ωB97M-V on a cluster": -1.23}], "agreement": {"margin": 0.03, "all methods but RPBE and ωB97M-V on a cluster": {"on_each_member's_sign": {"agree": 2, "disagree": 0}, "on_each_pair's_order": {"agree": 1, "disagree": 0}}, "all methods": {"on_each_member's_sign": {"agree": 2, "disagree": 0}, "on_each_pair's_order": {"agree": 1, "disagree": 0}}, "HSE06-D3(BJ) against r²SCAN+rVV10": {"on_each_member's_sign": {"agree": 2, "disagree": 0}, "on_each_pair's_order": {"agree": 1, "disagree": 0}, "mean_difference": 0.085, "mean_absolute_difference_as_percent_of_the_mean_size": 6.2, "mean_absolute_difference_in_changes_between_members_as_percent_of_their_mean_size": 20.8}, "rev-vdW-DF2 against r²SCAN+rVV10": {"on_each_member's_sign": {"agree": 2, "disagree": 0}, "on_each_pair's_order": {"agree": 1, "disagree": 0}, "mean_difference": -0.045, "mean_absolute_difference_as_percent_of_the_mean_size": 3.3, "mean_absolute_difference_in_changes_between_members_as_percent_of_their_mean_size": 20.8}, "RPBE against r²SCAN+rVV10": {"on_each_member's_sign": {"agree": 2, "disagree": 0}, "on_each_pair's_order": {"agree": 1, "disagree": 0}, "mean_difference": 0.345, "mean_absolute_difference_as_percent_of_the_mean_size": 25.4, "mean_absolute_difference_in_changes_between_members_as_percent_of_their_mean_size": 20.8}}}]}